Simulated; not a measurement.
{"formula": "SrGdAgTe2Se", "space_group": "Cmcm", "property": "Mössbauer parameters", "of": {"nucleus": "155Gd"}, "method": {"name": "r²SCAN+rVV10", "program": "dft", "known_error": "In our tests its isomer shifts missed 17 measured ones by 0.02 mm/s on average, of a range of 0.7."}, "notes": ["The parameters are for atoms at rest. Velocities are for the γ ray of 86.5 keV. The coupling is eQVzz, for the ground level's tabulated quadrupole moment Q of +1270 mb (Stone, IAEA, INDC(NDS)-0833, 2021).", "The isomer shift is against a source in SmPd₃, from the density at the nucleus by a straight line that is fitted to the measured shifts of 17 sites. Thirteen of those sites are in closely related silicides, and none is in an oxide. In our tests on three metals, Vzz was 0.4 to 1.6 times the measured one.", "Spin–orbit coupling is left out, which can move the gradients at and beside Gd and Te. In our tests it moved some heavy elements' by next to nothing, and Bi's in Bi₂Se₃ by over half.", "The gradients are those of the magnetic state, whose order, uneven filling of the orbitals or slight distortion can give a site a gradient or an asymmetry that the structure's symmetry forbids.", "Where the asymmetry is near 1, the signs and Vzz's axis say little.", "The remaining notes are on the crystal's structure and ground state.", "The gap in r²SCAN+rVV10 is typically 20 to 30% too narrow, by our tests.", "With spin–orbit coupling a gap in r²SCAN+rVV10 is usually too narrow, so it needn't be nearer the real one than the gap without.", "r²SCAN+rVV10 can choose the wrong magnetic order, or give one to a crystal that really has none."], "caution": "The crystal's structure or ground state is in some doubt; see the notes after the results.", "structure": {"cell": {"a": 4.387, "b": 14.508, "c": 10.86}, "sites": [["Ag", "4c", 0, 0.4772, 0.25], ["Sr", "4c", 0, 0.7379, 0.25], ["Gd", "4a", 0, 0, 0], ["Te", "8f", 0, 0.3533, 0.0565], ["Se", "4c", 0, 0.0819, 0.25]], "relaxed_in": "r²SCAN+rVV10", "starting_structure": "a calculated one from the Open Quantum Materials Database"}, "values": {"sites": {"Gd": {"isomer_shift_mm_per_s": 0.57, "quadrupole_coupling_mm_per_s": -1.38, "Vzz_1e21_V_per_m2": -3.14, "asymmetry": 0.87, "Vzz_axis": "at 41° to its shortest bond (to Se)"}}}, "ground_state": {"method": "r²SCAN+rVV10", "program": "dft", "energy_above_hull_meV_per_atom": 16, "magnetic_order": "antiferromagnetic", "kind_of_order_is_decided_in_this_method": false}, "notes_on_the_results": {"notes": ["No hyperfine field is given, since in our tests at Eu and Gd its contact part was 3 to 8 times the whole measured field.", "The remaining notes are on the crystal's structure and ground state.", "The magnetic order is undecided, since the lowest states are too close to rank with confidence.", "The gap depends on the order: in r²SCAN+rVV10 and on the same k-points, another state, with a net moment of 7.0 μB per formula unit, has a gap that is 0.24 eV narrower.", "The ground state's band edges weren't searched for again with spin–orbit coupling, so its gap with that may be too wide."]}, "run_times": {"this_property": ["r²SCAN+rVV10 single point with electric field gradients (24 atoms, 90 k-points, spin-polarised): 2.9 min on 16 vCPUs (Intel Xeon)."]}}